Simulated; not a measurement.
{"formula": "La6CoZnIn2", "space_group": "R-3", "property": "Bader charges", "method": {"name": "r²SCAN, with Bader's analysis of the density", "program": "our DFT code", "known_error": "In our tests on over 100 crystals, our DFT code's and VASP's mean charges of an element differed by 0.01 e in the median, and by about 0.3 e at most, in perchlorates, where our DFT code's match a calculation with all the electrons."}, "notes": ["A Bader charge is not an oxidation state: in a salt it's usually smaller, and in an alloy it also counts how the atoms share the space.", "Our own script averages the atoms' charges, and gives any maximum of the density on a bond between two like atoms of a non-metal or metalloid to those atoms.", "Electrons between the atoms, as in an electride, count as an atom's unless the density has a maximum there.", "The remaining notes are on the crystal's structure and ground state.", "r²SCAN puts the magnetic metals Cr, Fe and Co too low in energy beside many of their compounds, so one that has been made can seem unstable, most of all where that element is among its competing phases.", "r²SCAN can give a metal moments that are too large, or that the real one lacks, and can choose the wrong order."], "structure": {"cell": {"a": 9.119, "c": 12.135}, "sites": [["La", "18f", 0.0015, 0.3638, 0.7367], ["Co", "3a", 0, 0, 0], ["Zn", "3b", 0, 0, 0.5], ["In", "6c", 0, 0, 0.2244]], "relaxed_in": "r²SCAN", "starting_structure": "a calculated one from the Alexandria database"}, "values": {"mean_charges_e": {"La": 0.83, "Co": -1.13, "Zn": -1.26, "In": -1.3}, "mean_basin_volumes_Å3": {"La": 28.3, "Co": 22.7, "Zn": 29.0, "In": 34.9}}, "ground_state": {"method": "r²SCAN", "program": "our DFT code", "energy_above_hull_meV_per_atom": 88, "magnetic_order": "antiferromagnetic"}, "run_times": {"this_property": ["Our DFT code, r²SCAN single point with Bader charges (20 atoms, 200 k-points, spin-polarised): 59 s on 16 vCPUs (AMD EPYC)."]}}